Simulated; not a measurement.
{"formula": "CsVH2Cl8", "space_group": "C2/m", "property": "electric field gradients and quadrupole couplings", "method": {"name": "r²SCAN+rVV10", "program": "dft", "known_error": "In our tests on 74 crystals, 83 quadrupole couplings of various elements lay typically 10% from the measured ones, and within 25% four times in five, though small ones can be far off."}, "notes": ["The gradients are for atoms at rest. Vzz is the tensor's principal value of largest size. A coupling is the size of eQVzz/h, for the isotope's tabulated quadrupole moment Q (Stone, IAEA, INDC(NDS)-0833, 2021). A site's number counts its element's sites in the structure's order.", "Our tests had no ²H."], "caution": "Some of these results are doubtful; see the notes after them.", "structure": {"cell": {"a": 10.418, "b": 6.648, "c": 9.083, "beta": 105.57}, "sites": [["Cs", "2a", 0, 0, 0], ["V", "2c", 0, 0, 0.5], ["H", "4i", 0.2884, 0, 0.7642], ["Cl", "4i", 0.2224, 0, 0.521], ["Cl", "4i", 0.3266, 0, 0.9147], ["Cl", "8j", 0.0304, 0.2423, 0.6803]], "relaxed_in": "r²SCAN+rVV10", "starting_structure": "a calculated one from the Alexandria database"}, "values": {"sites": {"Cs": {"Vzz_1e21_V_per_m2": 6.42, "asymmetry": 0.64, "isotope": "133Cs", "quadrupole_coupling_size_MHz": 0.533, "highest_NQR_line_MHz": 0.109}, "V": {"Vzz_1e21_V_per_m2": -0.65, "asymmetry": 0.83, "isotope": "51V", "quadrupole_coupling_size_MHz": 0.818, "highest_NQR_line_MHz": 0.162}, "H": {"Vzz_1e21_V_per_m2": 1.97, "asymmetry": 0.0, "isotope": "2H", "quadrupole_coupling_size_MHz": 0.136, "highest_NQR_line_MHz": 0.102}, "Cl1": {"Vzz_1e21_V_per_m2": 10.5, "asymmetry": 0.31, "Vzz_axis": "towards a neighbouring V", "isotope": "35Cl", "quadrupole_coupling_size_MHz": 20.7, "highest_NQR_line_MHz": 10.5}, "Cl2": {"Vzz_1e21_V_per_m2": 27.4, "asymmetry": 0.05, "Vzz_axis": "towards a neighbouring H", "isotope": "35Cl", "quadrupole_coupling_size_MHz": 54.1, "highest_NQR_line_MHz": 27.0}, "Cl3": {"Vzz_1e21_V_per_m2": 11.3, "asymmetry": 0.04, "Vzz_axis": "towards a neighbouring V", "isotope": "35Cl", "quadrupole_coupling_size_MHz": 22.3, "highest_NQR_line_MHz": 11.2}}}, "ground_state": {"method": "r²SCAN+rVV10", "program": "dft", "energy_above_hull_meV_per_atom": 33, "magnetic_order": "none"}, "notes_on_the_results": {"notes": ["By Löwdin's projections, Cl1's p orbital along the axis of Vzz holds 1.66 electrons, and the two across it 1.82 each on average; Cl2's p orbital along the axis of Vzz holds 1.42 electrons, and the two across it 1.94 each on average; Cl3's p orbital along the axis of Vzz holds 1.66 electrons, and the two across it 1.83 each on average. These counts move charge from anions to cations, so they compare only between sites with like neighbours, and to about 0.03 electron. In our tests such counts followed large changes of a gradient, but not always those of about 10%.", "Where the asymmetry is near 1, Vzz's sign and axis say little.", "The remaining notes are on the crystal's structure and ground state.", "The crystal's relaxation began in space group P-1 with 12 atoms in the primitive cell, and ended within 0.03 Å of the higher symmetry of space group C2/m.", "At its size, the gap in r²SCAN+rVV10 is typically 20 to 40% too narrow, by our tests, and can be under half the real one."]}, "run_times": {"this_property": ["r²SCAN+rVV10 single point with electric field gradients (12 atoms, 140 k-points): 9 s on 16 vCPUs (AMD EPYC).", "r²SCAN+rVV10 single point (12 atoms, 140 k-points): 25 s on 16 vCPUs (Intel Xeon).", "Together these used 9.1 vCPU-minutes."]}}